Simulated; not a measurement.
{"formula": "La2MnAlO6", "space_group": "P4/mmm", "property": "lattice thermal conductivity", "of": {"temperature_K": 300}, "method": {"name": "harmonic phonons by finite displacements in r²SCAN+U", "program": "Our DFT code for the forces and phonopy 4.13 for the interpolation, with our own scripts for the force constants and sums", "known_error": "In our tests of r²SCAN, 11 of 136 crystals with a measured structure had an imaginary mode, and in 7 crystals whose lowest mode was at 20i to 73i cm⁻¹, VASP's lay within 9 cm⁻¹ of it."}, "notes": ["The electrons are smeared by 0.15 eV, which weakens any anomaly that comes from the Fermi surface.", "r²SCAN can invent an imaginary mode in a magnetic metal: in our test it gave a stable ferromagnet (hcp Co) a large one, in two programs.", "The k-points can move a metal's low modes far: in our tests a denser mesh raised one by half in one metal, and made a large imaginary one real in another.", "The remaining notes are on the crystal's structure and ground state.", "r²SCAN+U can choose the wrong magnetic order, or give one to a crystal that really has none."], "caution": "Some of these results are doubtful; see the notes after them.", "values": {"conductivity_W_per_m_K": null}, "structure": {"cell": {"a": 3.844, "c": 7.72}, "sites": [["La", "2g", 0, 0, 0.2537], ["Mn", "1c", 0.5, 0.5, 0], ["Al", "1d", 0.5, 0.5, 0.5], ["O", "2e", 0, 0.5, 0.5], ["O", "2f", 0, 0.5, 0], ["O", "2h", 0.5, 0.5, 0.2598]], "relaxed_in": "r²SCAN+U (U = 1.7 eV on Mn)", "starting_structure": "a calculated one from the Alexandria database"}, "ground_state": {"method": "r²SCAN+U", "program": "our DFT code", "energy_above_hull_meV_per_atom": 46, "magnetic_order": "antiferromagnetic", "kind_of_order_is_decided_in_this_method": false}, "notes_on_the_results": {"notes": ["No conductivity was calculated, since the Boltzmann equation needs every phonon to be real.", "The imaginary modes weren't calculated again with more k-points, although too few can make one where the bands are steep.", "There are imaginary modes at 4 of the 6 wavevectors that were calculated. The lowest calculated mode is 979i cm⁻¹ at M. It has 100% of its kinetic energy on O, and moves the atoms mostly perpendicular to c. O moves furthest. So the crystal, as calculated, would distort at 0 K. But the noise in the force constants is put at 0.26 eV/Å², far above the usual. With a Hubbard U that can mean that the slightest shifts rearrange the electrons, so that the forces aren't proportional to them. The size of that frequency then means little.", "With a Hubbard U, so large an imaginary mode, beside unusually noisy force constants, probably means that the electrons' calculated state is itself unstable, or nearly so, to an order of charges or orbitals that its cell or symmetry leaves out. It then doesn't show that the real crystal distorts. So none of its frequencies counts as a value.", "The remaining notes are on the crystal's structure and ground state.", "The magnetic order is undecided, since the lowest states are too close to rank with confidence.", "The Mn ions lie on a symmetry axis and, by a rough count from the net moment, may have their d level partly filled, and no run started from a Jahn–Teller distortion that alternates from ion to ion. So r²SCAN+U could have missed a gap that needs such a distortion, or an order of the orbitals or charges.", "The crystal comes out as a metal with its U, which suits insulators: a U favours moments, and an order of charges or orbitals that would open a gap can be missed."]}, "run_times": {"this_property": ["Our DFT code, r²SCAN+U single point, 34 runs (spin-polarised): from 22 s (20 atoms, 256 k-points) to 3.2 min (40 atoms, 128 k-points) on 16 vCPUs, summing to 40 min.", "phonopy, phonon spectrum and thermal properties from given force constants (10 atoms): 2 s on 4 vCPUs (AMD EPYC).", "phonopy, phonon density of states from given force constants (10 atoms): 2 s on 4 vCPUs (AMD EPYC).", "Together these used 11 vCPU-hours."]}}